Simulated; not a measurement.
{"formula": "CaAl2Si2O7(OH)2·H2O", "space_group": "Cmcm", "property": "the elastic constants, and the bulk, shear and Young's moduli, in HSE06+D3", "method": {"name": "small strains in HSE06, starting from the crystal as relaxed in HSE06+D3", "program": "dft", "run_in": "HSE06+D3", "in_general": "The crystal is relaxed in HSE06, with D3 dispersion if its ground state is in HSE06+D3 or has layers, chains or molecules, and strained slightly along each independent direction, in its magnetic order. Each cell's atoms are relaxed on a coarse k-mesh, and r²SCAN's change of stress on a fine one corrects for that, except in magnetic, correlated or nearly gapless insulators. The moduli are Hill's means at 0 K. The DFT code relaxes the crystal and each strained cell's atoms, and gives the stresses. Our own scripts combine them and fit the constants."}, "values": {"bulk_modulus_in_HSE06+D3_in_GPa": null, "shear_modulus_in_HSE06+D3_in_GPa": null, "Young's_modulus_in_HSE06+D3_in_GPa": null}, "structure": {"cell": {"a": 5.781, "b": 8.761, "c": 13.049}, "sites": [["Ca", "4c", 0, 0.1653, 0.25], ["Al", "8d", 0.25, 0.25, 0], ["H", "8f", 0, 0.0336, 0.5646], ["H", "8f", 0, 0.1651, 0.6878], ["Si", "8f", 0, 0.4822, 0.6326], ["O", "4c", 0, 0.4492, 0.25], ["O", "4c", 0, 0.8952, 0.25], ["O", "8f", 0, 0.1419, 0.5524], ["O", "8f", 0, 0.3609, 0.0642], ["O", "16h", 0.2304, 0.3812, 0.6158]], "relaxed_in": "HSE06+D3", "starting_structure": "a measured one from the Crystallography Open Database"}, "notes_on_the_results": {"notes": ["There are no elastic constants in HSE06+D3. The strained cells are first relaxed in r²SCAN+rVV10, from HSE06+D3's structure. There a strain of about 1% moves atoms by up to 0.29 Å, too far for the stresses to be taken as linear in it. So in that functional, and at that lattice, the crystal is very soft along that motion, or unstable. Atoms of the site O2 move furthest, one of them roughly along a, under the strain ε₃ = −1%, ε₆ = +1.5% (x along a and y in the plane of a and b)."]}, "run_times": {"this_calculation": ["r²SCAN+rVV10 relaxation in a fixed cell for the elastic constants, 7 runs (38 atoms, 64 k-points): from 15 s (7 steps) to 30 s (8 steps) on 16 vCPUs (AMD EPYC), summing to 2.8 min."]}}